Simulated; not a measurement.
{"formula": "Zn3BeTe4", "space_group": "P-43m", "property": "point defect", "of": {"defect": "Al on Zn's site"}, "method": {"name": "DD-RSH-CAM supercell at one k-point, with the atoms held where r²SCAN+rVV10 left them after a search in PBEsol, and corrected for its size", "program": "VASP 6.6.1, with our DFT code for the band gap and the permittivities, and pydefect 0.10.1 for the correction", "known_error": "Seventeen donors' levels were 0.19 eV from measured ones on average, but the six deeper than 0.1 eV were 0.4 off and the worst 1.7."}, "notes": ["Charges from +1 to −1 were calculated, in a supercell of 48 atoms whose images lie 10.3 Å apart. There, at one mean-value k-point, away from Γ, VASP relaxed eleven defect structures with PBEsol, and then, with r²SCAN+rVV10, the best at each charge that the defect held. A relaxation stops, often at its first step in the second functional, once it is predicted to gain under 4 meV more in the first or 8 meV in the second, and that gain is counted. One that runs out of steps may have up to 50 meV left. The size correction (after Kumagai and Oba) uses a static permittivity of 9.8.", "Only the nearest neighbours are listed, so longer bonds may be left out.", "The remaining notes are on the crystal's structure and ground state.", "The gap in r²SCAN+rVV10 is typically 20 to 30% too narrow, by our tests.", "With spin–orbit coupling a gap in r²SCAN+rVV10 is usually too narrow, so it needn't be nearer the real one than the gap without."], "values": {"host_band_gap_eV": 3.15, "stable_charges": [1, -1], "transition_levels": [{"charges": "+1/-1", "above_valence_band_eV": 2.5, "below_conduction_band_eV": 0.65}]}, "structure": {"cell": {"a": 5.972}, "sites": [["Zn", "3c", 0, 0.5, 0.5], ["Be", "1a", 0, 0, 0], ["Te", "4e", 0.2393, 0.2393, 0.2393]], "relaxed_in": "r²SCAN+rVV10", "starting_structure": "a calculated one, made by putting other elements into a structure from the Materials Project or the Crystallography Open Database and relaxing it with the learned potential PET-OMat"}, "ground_state": {"method": "r²SCAN+rVV10", "program": "our DFT code", "energy_above_hull_meV_per_atom": 12, "magnetic_order": "none"}, "notes_on_the_results": {"notes": ["VASP then ran DD-RSH-CAM on three of the defect's structures and on the perfect cell, with the atoms held. Those are the states that were stable in r²SCAN or might become so, and the hybrid hasn't tested any other charge. The valence-band top is the perfect cell's highest level, moved by r²SCAN's step from its k-point to the true top, and the gap of 3.2 eV is DD-RSH-CAM's by our DFT code. These values leave out spin–orbit coupling, which narrows the ground state's gap by 0.28 eV. DD-RSH-CAM's share of exact exchange falls from 100% at short range to 13% at long range, which is the inverse of the crystal's electronic permittivity, and is half way between at 0.4 Å.", "As the Fermi level rises through the gap, the defect's charge goes from +1 to −1. (+1/−1) lies 2.50 eV above the valence-band top and 0.65 eV below the conduction-band bottom. It takes more than one electron at once (negative U), and there the charge 0 lies 0.15 eV higher.", "Counting from the valence-band top, the study from r²SCAN+rVV10's energies, in HSE06's gap of 2.8 eV, has (+1/−1) at 2.30 eV. That puts (+1/−1) 0.48 eV below HSE06's conduction-band bottom.", "At a charge of +1, it has 4 Te at 2.64 Å, where Zn had 4 Te at 2.63 Å. At a charge of −1, it has 3 Te at 2.72 to 2.77 Å, 2 Zn at 2.77 to 2.81 Å and 1 Be at 3.17 Å, where Zn had 4 Te at 2.63 Å (of which 1 Te is now 4.19 Å away), and lies 1.8 Å off the site."]}, "run_times": {"this_property": ["Our DFT code, r²SCAN DFPT permittivity and Born charges with their ground state (8 atoms, 5×5×5 k-mesh, further k-points of its own for the field's response): 41 s on 4 vCPUs (Intel Xeon 6975P-C).", "Our DFT code, RPA@r²SCAN dielectric matrix at one q-point with its ground state (8 atoms, 4 k-points, 889 empty bands, 150 eV screening cutoff): 7 s on 16 vCPUs (AMD EPYC).", "Our DFT code, DD-RSH-CAM single point (8 atoms, 54 k-points): 14 s on 16 vCPUs (AMD EPYC).", "Our DFT code, r²SCAN single point, 2 runs (8 atoms): 6 s (54 k-points) and 8 s (256 k-points) on 4 vCPUs (AMD EPYC).", "Our DFT code, r²SCAN single point with band energies, 2 runs (8 atoms, 54 k-points): 5 s (bands at 4 k-points) and 8 s (bands at 19 k-points) on 4 vCPUs (AMD EPYC).", "Our DFT code, HSE06 single point (8 atoms, 54 k-points): 18 s on 16 vCPUs (AMD EPYC).", "Our DFT code, r²SCAN single point with band energies (8 atoms, 5×5×5 k-mesh, bands at 4 k-points): 9 s on 4 vCPUs (AMD EPYC).", "Our DFT code, r²SCAN DFPT Γ-point phonons, permittivity and Born charges with their ground state (8 atoms, 5×5×5 k-mesh, further k-points of its own for the field's response): 93 s on 4 vCPUs (Intel Xeon Platinum 8124M).", "pydefect, finite-size charge corrections, 12 runs: 2 to 3 s each on 4 vCPUs (Intel Xeon), summing to 25 s.", "Its runs, timed or not, include those on the perfect crystal, and the semilocal search for the defect's structures."]}}